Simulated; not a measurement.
{"formula": "NaSrNb2O6F", "space_group": "I-4m2", "property": "refractive index and optical absorption", "method": {"name": "r²SCAN by independent particles, moved to HSE06's gap, without excitons, local fields, phonons or spin–orbit coupling", "program": "dft", "known_error": "In our tests on 54 crystals with direct gaps over 1.2 eV, it missed the refractive index measured below the gap by 3% on average, while Abbe numbers were about a quarter too high, and absorption near the edge was often only half the measured."}, "notes": ["The onsets share the error of HSE06's gap. In our tests on 25 oxides of early transition metals to which it gave 2 to 4 eV, HSE06 missed the measured gap, mostly an edge of absorption, by 0.4 eV on average, and was usually too wide.", "The remaining notes are on the crystal's structure and ground state.", "The gap in r²SCAN is typically 20 to 30% too narrow, by our tests."], "values": {"refractive_index_at_long_wavelengths": 1.89, "electronic_permittivity": 3.59, "refractive_index_at_589_nm": 1.94, "refractive_index_at_589_nm_by_polarisation": {"across c": 1.95, "along c": 1.91}, "birefringence_at_long_wavelengths": 0.023, "birefringence_at_589_nm": 0.041, "abbe_number": 27, "onset_of_direct_absorption_at_1_per_μm_eV": 4.19, "onset_above_band_gap_eV": 0.82, "onset_of_direct_absorption_at_10_per_μm_eV": 4.38, "direct_absorption_at_589_nm_per_μm": 0, "efficiency_of_an_ideal_solar_cell_0.5_μm_thick_by_direct_absorption_percent": 0.0}, "structure": {"cell": {"a": 3.845, "c": 21.86}, "sites": [["Na", "2a", 0, 0, 0], ["Sr", "2c", 0, 0.5, 0.25], ["Nb", "4f", 0, 0.5, 0.6401], ["O", "4e", 0, 0, 0.1627], ["O", "4e", 0, 0, 0.3363], ["O", "4f", 0, 0.5, 0.5593], ["F", "2d", 0, 0.5, 0.75]], "relaxed_in": "r²SCAN", "starting_structure": "a calculated one from the Alexandria database"}, "ground_state": {"method": "r²SCAN", "program": "dft", "energy_above_hull_meV_per_atom": 16, "magnetic_order": "none"}, "notes_on_the_results": {"notes": ["Every transition is moved up by 1.00 eV, which makes the least direct gap 4.19 eV, as in HSE06. The band gap in HSE06 is 3.37 eV, and without phonons nothing is absorbed between the two.", "The transition across r²SCAN's least direct gap, at Γ, is allowed: its Kane energy 2|p|²/m is 1.47 eV, as a mean over polarisations (2.2 across c and 0.00 along c). Several states lie at each end, and the Kane energy is summed over those at one end.", "Some polarisation reaches 1 per μm at 4.19 eV, and at 6.00 eV all of them do, a spread of 1.81 eV. By axis, it is first reached at 4.19 eV across c and 6.00 eV along c.", "Up to 11 eV, the mean ε₂, smoothed by 0.1 eV, has peaks of 2.3 at 6.0 eV, 6.3 at 7.0 eV, 5.1 at 7.8 eV and 5.1 at 10.2 eV."]}, "run_times": {"this_property": ["HSE06 single point with band energies (11 atoms, 72 k-points, bands at 1 k-point): 15 s on 16 vCPUs (AMD EPYC).", "r²SCAN single point with independent-particle optics (11 atoms, 100 k-points, 50-point k-mesh for the optics, 94 bands, k·p interpolation between the k-points): 41 s on 4 vCPUs (Intel Xeon).", "r²SCAN single point with independent-particle optics (11 atoms, 100 k-points, 1 k-point for the optics, 34 empty bands): 18 s on 4 vCPUs (Intel Xeon).", "Together these used 7.9 vCPU-minutes."]}}